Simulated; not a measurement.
{"formula": "Sr2CoCuSn4", "space_group": "Amm2", "property": "magnetic ground state among collinear orders", "method": {"name": "r²SCAN", "program": "dft", "known_error": "On metals of V to Ni other than oxides and halides in our tests, it told rightly whether a magnet has a net moment or is an antiferromagnet in 82 of 96, made strong magnets' net moments 14% too large on average, and gave moments to 13 of 22 that have no magnetic order. Its competing phases and elements may have used any of our builds. Put on one zero, their energies agreed within 0.13 meV per atom in nine of ten, but about one magnetic run in fifty ended in another state."}, "notes": ["The moments are spins alone, and a site's is that within a sphere whose radius is about 0.4 of its atom's shortest bond.", "The values with spin–orbit coupling rest on a further run, with no atom moved and the spins started along c. All the others leave it out.", "r²SCAN puts the magnetic metals Cr, Fe and Co too low in energy beside many of their compounds, so one that has been made can seem unstable, most of all where that element is among its competing phases.", "Plain r²SCAN's moments in the antiferromagnetic metals that we tested were about right where the measured ones are large, but 1 to 2 μB too high where those are about 2 μB or less. Plain r²SCAN also gives moments, small or large, to many metals that have no magnetic order."], "caution": "Some of these results are doubtful; see the notes after them.", "structure": {"cell": {"a": 4.537, "b": 4.625, "c": 19.245}, "sites": [["Sr", "2a", 0, 0, 0], ["Sr", "2b", 0.5, 0, 0.2174], ["Co", "2a", 0, 0, 0.7882], ["Cu", "2b", 0.5, 0, 0.4328], ["Sn", "2a", 0, 0, 0.3579], ["Sn", "2a", 0, 0, 0.6545], ["Sn", "2b", 0.5, 0, 0.5661], ["Sn", "2b", 0.5, 0, 0.8574]], "relaxed_in": "r²SCAN", "starting_structure": "a calculated one from the Open Quantum Materials Database"}, "values": {"magnetic_order": "antiferromagnetic", "kind_of_order_is_decided_in_this_method": true, "net_moment_μB_per_formula_unit": 0.0, "site_moments_μB": {"Co": [1.54, -1.54]}, "with_spin_orbit": {"sizes_of_spin_moments_μB": {"Co": 1.52}}, "without_it_on_the_same_k_points": {"sizes_of_spin_moments_μB": {"Co": 1.53}}, "list_of_orders": [{"order": "the ground state's order (spins opposed in all of the Co–Co pairs at 4.53 Å, all at 4.64 Å and half at 9.94 Å)", "energy_meV_per_magnetic_atom": -52}, {"order": "spins opposed in half of the Co–Co pairs at 4.53 Å, all at 4.64 Å and half at 9.94 Å", "energy_meV_per_magnetic_atom": -43}, {"order": "spins opposed in none of the Co–Co pairs at 4.53 Å, all at 4.64 Å and half at 9.94 Å", "energy_meV_per_magnetic_atom": -40}, {"order": "spins opposed in all of the Co–Co pairs at 4.53 Å, none at 4.64 Å and all at 9.94 Å", "energy_meV_per_magnetic_atom": -27}, {"order": "parallel spins", "energy_meV_per_magnetic_atom": 0}]}, "ground_state": {"method": "r²SCAN", "program": "dft", "energy_above_hull_meV_per_atom": 56}, "notes_on_the_results": {"notes": ["By their coarse meshes of k-points, the list's energies can be several meV off.", "Spins are opposed in all of the Co–Co pairs at 4.54 Å and in all at 4.63 Å. The spins form alternating (111) layers, 3.2 Å apart.", "This is the lowest state found from eight collinear starts. The list's distances and energies, per Co, are from rougher runs with fewer k-points, on the structure relaxed from parallel spins. With the two compared states relaxed and with the full k-points, this state lies 59 meV per Co below parallel spins. The list leaves out further states, from −24 up."]}}